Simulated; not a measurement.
{"formula": "Cs3Ir2O6", "space_group": "R-3", "property": "band gap", "method": {"name": "HSE06, without phonons or spin–orbit coupling", "program": "dft", "known_error": "In our one test on a magnet of a 4d or 5d metal HSE06's gap was about 2 eV wider than the measured one, and in 44 magnetic insulators of 3d metals it missed by 0.7 eV on average."}, "notes": ["HSE06 with spin–orbit coupling isn't set up here for magnets.", "Spin–orbit coupling, which is left out, may change this gap.", "An atomic sphere holds only a third to three quarters of a 4d or 5d ion's spin.", "Coordinates of k are in the reciprocal axes of the conventional cell.", "The remaining notes are on the crystal's structure and ground state.", "The magnetic orders were compared without spin–orbit coupling, which is strong on Ir, and can change which is lowest.", "r²SCAN can choose the wrong magnetic order, or give one to a crystal that really has none."], "caution": "Some of these results are doubtful; see the notes after them.", "structure": {"cell": {"a": 11.847, "c": 10.776}, "sites": [["Cs", "18f", 0.0272, 0.3973, 0.3328], ["Ir", "3a", 0, 0, 0], ["Ir", "3b", 0, 0, 0.5], ["Ir", "6c", 0, 0, 0.2502], ["O", "18f", 0.0192, 0.1345, 0.3767], ["O", "18f", 0.0268, 0.1363, 0.8747]], "relaxed_in": "r²SCAN", "starting_structure": "a guess, made by putting other elements into another crystal's structure, and relaxing or resizing it with learned potentials"}, "values": {"band_gap_eV": 1.22, "gap_type": "direct", "valence_top_at": "zone-boundary point k = (0, 1, 0.5)", "conduction_bottom_at": "zone-boundary point k = (0, 1, 0.5)", "least_direct_gap_eV": 1.22, "band_gap_with_spin_orbit_eV": null, "sizes_of_the_largest_moments_within_atomic_spheres_μB": {"Ir": 0.79, "O": 0.21}}, "ground_state": {"method": "r²SCAN", "program": "dft", "energy_above_hull_meV_per_atom": 0, "band_gap_eV": 0.44, "band_gap_with_spin_orbit_eV": 0.0, "magnetic_order": "ferrimagnetic"}, "notes_on_the_results": {"notes": ["Both edges belong to the spin of the negative moments.", "The valence bands are as high at the zone-boundary point k = (0.5, 0, 0.5), to within 0.01 eV.", "HSE06 can hold up moments and open a false gap in a compound of a 4d or 5d metal that is really a metal, as many ruthenates and molybdates are.", "The remaining notes are on the crystal's structure and ground state.", "Its opposed Ir moments are equal, as in an antiferromagnet, and it counts as ferrimagnetic only because no symmetry relates their sites.", "In its magnetic order, a distortion shifts atoms by up to 0.03 Å, which is averaged out in the structure that is given."]}, "run_times": {"this_property": ["HSE06 single point with band energies (22 atoms, 3×3×3 k-mesh, bands at 10 k-points, spin-polarised): 4.6 min on 16 vCPUs (Intel Xeon)."]}}